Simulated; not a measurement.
{"formula": "Li2In2GeSe6", "space_group": "Cc", "property": "the gap in a hybrid made for molecules, with unscreened exchange at long range", "method": {"name": "a long-range corrected hybrid, starting from the crystal as relaxed in r²SCAN+rVV10", "program": "dft", "settings": {"hybrid": "CAM-B3LYP"}, "run_in": "CAM-B3LYP", "as_run": ["The DFT code calculated the crystal as relaxed in r²SCAN+rVV10, with no atom moved, in CAM-B3LYP, which has 19% exact exchange at short range and 65% at long range, with parameters fitted to molecules."], "in_general": "CAM-B3LYP (Yanai et al., 2004) and LC-ωPBE (Vydrov and Scuseria, 2006) lack a crystal's screening. Spin–orbit coupling and zero-point motion are left out. Allowing for those, in our tests CAM-B3LYP's gaps were 1 to 3 eV too wide in semiconductors and main-group oxides, and LC-ωPBE's 4 to 5, reaching 5 and 7 with partly filled d shells. CAM-B3LYP was within about 1 eV in alkali halides and alkaline-earth fluorides. The DFT code gives the levels and the moments. Our own scripts find the band edges, taking levels between the k-mesh's points from a like hybrid of shorter range."}, "notes": ["The DFT code calculated the crystal as relaxed in r²SCAN+rVV10, with no atom moved, in CAM-B3LYP, which has 19% exact exchange at short range and 65% at long range, with parameters fitted to molecules."], "structure": {"cell": {"a": 12.762, "b": 7.449, "c": 12.694, "beta": 110.04}, "sites": [["Li", "4a", 0, 0.1005, 0], ["Li", "4a", 0.211, 0.2947, 0.6676], ["In", "4a", 0.0234, 0.4068, 0.3142], ["In", "4a", 0.3458, 0.0702, 0.0102], ["Ge", "4a", 0.275, 0.2336, 0.2517], ["Se", "4a", 0.0182, 0.2549, 0.4971], ["Se", "4a", 0.1965, 0.2623, 0.0577], ["Se", "4a", 0.2031, 0.9775, 0.3061], ["Se", "4a", 0.2299, 0.4859, 0.3371], ["Se", "4a", 0.3972, 0.2301, 0.6235], ["Se", "4a", 0.4684, 0.2491, 0.3031]], "relaxed_in": "r²SCAN+rVV10", "starting_structure": "a measured one from the Crystallography Open Database"}, "values": {"band_gap_by_CAM-B3LYP_in_eV": 4.77}, "notes_on_the_results": {"notes": ["Band gap (CAM-B3LYP): 4.77 eV, direct, at Γ. r²SCAN+rVV10's own gap is 1.63 eV, and direct."]}, "run_times": {"this_calculation": ["CAM-B3LYP single point (22 atoms, 18 k-points): 85 s on 32 vCPUs (AMD EPYC).", "The DFT code, double-range-separated hybrid single point with band energies (22 atoms, 18 k-points, bands at 4 k-points): 2.2 min on 32 vCPUs (AMD EPYC).", "Together these used 1.9 vCPU-hours."]}}